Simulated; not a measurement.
{"formula": "Tl3Bi2ScTe6", "space_group": "C2/m", "property": "band gap", "method": {"name": "HSE06, without phonons or spin–orbit coupling, but for the values that name the coupling", "program": "dft", "known_error": "In our tests on 56 compounds of Tl, Pb or Bi, HSE06 without spin–orbit coupling missed the measured gap by 0.5 eV on average, and was usually too wide."}, "notes": ["HSE06's band edges were sought on its k-mesh, at points where the ground state's bands lie at or near their edges, and where its own levels pointed to a narrower gap. So a place that symmetry doesn't fix is usually taken from those bands, and is only rough.", "The change that spin–orbit coupling makes to the gap is from HSE06 made self-consistent with it.", "The gap with the coupling is the one to compare with measurement.", "In our tests on 16 gaps under 4 eV, HSE06 with the coupling was 0.2 eV narrower than measured on average, and it can be 1 eV narrower in an ionic crystal.", "Coordinates of k are in the reciprocal axes of the conventional cell.", "The remaining notes are on the crystal's structure and ground state.", "The ground state's two gaps alone don't show whether spin–orbit coupling has inverted the bands."], "caution": "Some of these results are doubtful; see the notes after them.", "structure": {"cell": {"a": 7.68, "b": 13.301, "c": 8.305, "beta": 107.93}, "sites": [["Tl", "2a", 0, 0, 0], ["Tl", "4g", 0, 0.3283, 0], ["Bi", "4h", 0, 0.1656, 0.5], ["Sc", "2d", 0, 0.5, 0.5], ["Te", "4i", 0.2563, 0, 0.7178], ["Te", "8j", 0.2298, 0.3415, 0.7154]], "relaxed_in": "r²SCAN+rVV10", "starting_structure": "a calculated one from the Alexandria database"}, "values": {"band_gap_eV": 1.01, "gap_type": "indirect", "valence_top_at": "zone-boundary point k = (0, 0, 0.5)", "conduction_bottom_at": "Γ", "least_direct_gap_eV": 1.34, "least_direct_gap_at": "near k = (0, 0.32, 0.5)", "band_gap_with_spin_orbit_eV": 0.24, "least_direct_gap_with_spin_orbit_eV": 0.59}, "ground_state": {"method": "r²SCAN+rVV10", "program": "dft", "energy_above_hull_meV_per_atom": 4, "band_gap_eV": 0.84, "band_gap_with_spin_orbit_eV": 0.12, "magnetic_order": "none"}, "notes_on_the_results": {"notes": ["In so narrow a gap the coupling may have inverted the bands, which this calculation doesn't check."]}, "run_times": {"this_property": ["HSE06 single point with band energies, 3 runs (12 atoms): from 21 s (12 k-points, bands at 6 k-points) to 49 s (3×3×3 k-mesh, bands at 8 k-points) on 16 vCPUs (Intel Xeon), summing to 2.0 min.", "HSE06+SOC single point with band energies, 3 runs (12 atoms, 3×3×3 k-mesh): from 72 s (bands at 3 k-points) to 2.4 min (bands at 17 k-points) on 32 vCPUs (AMD EPYC), summing to 5.2 min.", "Together these used 3.3 vCPU-hours."]}}